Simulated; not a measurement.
{"formula": "Cd4Te3Se", "space_group": "R3m", "property": "point defect", "of": {"defect": "N on Se's site"}, "method": {"name": "HSE06 supercell at one k-point, with the atoms held where r²SCAN+rVV10 left them after a search in PBEsol, and corrected for its size", "program": "VASP 6.6.1, with our DFT code for the band gap and the permittivities, and pydefect 0.10.1 for the correction", "known_error": "Only two deep acceptors' levels were checked, which were 0.06 and 0.13 eV deeper than measured."}, "notes": ["Charges from +1 to −1 were calculated, in a supercell of 56 atoms whose images lie 12.0 Å apart. There, at one mean-value k-point, away from Γ, VASP relaxed eight defect structures with PBEsol, and then, with r²SCAN+rVV10, the best at each charge that the defect held. A relaxation stops, often at its first step in the second functional, once it is predicted to gain under 4 meV more in the first or 8 meV in the second, and that gain is counted. One that runs out of steps may have up to 50 meV left. The size correction (after Kumagai and Oba) uses a static permittivity of 10.5 to 10.6 by axis.", "Only the nearest neighbours are listed, so longer bonds may be left out.", "A shallow level's depth isn't the hybrid's own, since the model takes its mass and permittivity from the study in r²SCAN.", "The remaining notes are on the crystal's structure and ground state.", "Without spin–orbit coupling, a narrow gap in r²SCAN+rVV10 of a compound of Sb, Te, Hg or Tl can be too wide as well as too narrow.", "With spin–orbit coupling a gap in r²SCAN+rVV10 is usually too narrow, so it needn't be nearer the real one than the gap without."], "caution": "Some of these results are doubtful; see the notes after them.", "structure": {"cell": {"a": 4.536, "c": 44.43}, "sites": [["Cd", "3a", 0, 0, 0], ["Cd", "3a", 0, 0, 0.2473], ["Cd", "3a", 0, 0, 0.4948], ["Cd", "3a", 0, 0, 0.7424], ["Te", "3a", 0, 0, 0.184], ["Te", "3a", 0, 0, 0.4315], ["Te", "3a", 0, 0, 0.9364], ["Se", "3a", 0, 0, 0.6829]], "relaxed_in": "r²SCAN+rVV10", "starting_structure": "a calculated one from the Alexandria database"}, "values": {"host_band_gap_eV": 1.19, "stable_charges": [0, -1], "further_charges_may_be_stable": true, "transition_levels": [{"charges": "0/-1", "above_valence_band_eV": 0.07, "below_conduction_band_eV": 1.12, "kind": "shallow acceptor"}]}, "ground_state": {"method": "r²SCAN+rVV10", "program": "our DFT code", "energy_above_hull_meV_per_atom": 14, "magnetic_order": "none"}, "notes_on_the_results": {"notes": ["VASP then ran HSE06 on three of the defect's structures and on the perfect cell, with the atoms held. Those are the states that were stable in r²SCAN or might become so, and the hybrid hasn't tested any other charge. The valence-band top is the perfect cell's highest level, moved by r²SCAN's step from its k-point to the true top, and the gap of 1.2 eV is HSE06's by our DFT code. These values leave out spin–orbit coupling, which narrows the ground state's gap by 0.26 eV.", "As the Fermi level rises through the gap, the defect's charge goes from 0 to −1. (0/−1) is shallow: no deeper state of its hole was found, and a hydrogen-like model with a calculated band mass of 0.55 free-electron masses binds it by roughly 0.068 eV. No positive state was found to be stable in the gap (though +1 misses by only 0.02 eV).", "Counting from the valence-band top, the study from r²SCAN+rVV10's energies, in the same gap, has (0/−1) shallow, about 0.068 eV from the valence-band top by a hydrogen-like model.", "At a charge of −1, it has 4 Cd at 2.20 Å, where Se had 4 Cd at 2.64 to 2.72 Å.", "In HSE06 some of the charge is in a band at a charge of 0, so that state is left out.", "These further numbers aren't settled. A state at a charge of 0 isn't counted, since some of the charge is in a band. If it is counted, then by HSE06's own states, at +1, 0 and −1, (+1/0) lies 0.01 eV above the valence-band top, and (0/−1) lies 0.04 eV above the valence-band top. The energy of so spread a hole depends on the cell. At its one k-point, the perfect crystal's highest filled level lies 0.16 eV below the valence-band top, and the hole gains up to 0.07 eV by exchange with itself.", "The remaining notes are on the crystal's structure and ground state.", "Another structure of this formula, one from the Materials Project in space group Pmm2, lies 6 meV per atom below the crystal."]}, "run_times": {"this_property": ["Our DFT code, r²SCAN single point, 2 runs (8 atoms): 11 s (49 k-points) and 16 s (128 k-points) on 4 vCPUs (AMD EPYC).", "Our DFT code, r²SCAN single point with band energies, 3 runs (8 atoms, 100 k-points): from 12 s (bands at 3 k-points) to 24 s (bands at 59 k-points) on 4 vCPUs, summing to 59 s.", "Our DFT code, HSE06 single point (8 atoms, 100 k-points): 95 s on 16 vCPUs (AMD EPYC).", "Our DFT code, r²SCAN DFPT Γ-point phonons, permittivity and Born charges with their ground state (8 atoms, 100 k-points, 675-point k-mesh for the density and further k-points of its own for the field's response): 1.9 min on 16 vCPUs (AMD EPYC).", "pydefect, finite-size charge corrections, 11 runs: 2 to 3 s each on 4 vCPUs (AMD EPYC), summing to 29 s.", "Its runs, timed or not, include those on the perfect crystal, and the semilocal search for the defect's structures."]}}